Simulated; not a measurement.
{"formula": "Ti2NbRh3", "space_group": "P4/mmm", "property": "relaxed structure and formation energy", "method": {"name": "r²SCAN", "program": "dft", "known_error": "On alloys and other crystals with few anions or none in our tests, it missed measured formation enthalpies by 0.05 eV per atom and volumes by 1.5% on average. Its competing phases and elements may have used any of our builds. Put on one zero, their energies agreed within 0.13 meV per atom in nine of ten, but about one magnetic run in fifty ended in another state."}, "notes": ["A learned potential took the relaxation's first steps, and DFT finished it. No distortion of lower symmetry was looked for, except any that an order of spins or orbitals brings, so the crystal may be unstable against one.", "The hull is built from a list of measured and predicted phases of these elements, in the same method. Most of those were relaxed by a learned potential and then loosely by DFT, which in a few left the potential's cell as it was.", "In our tests the cohesive energies of 22 transition metals missed by 0.4 eV per atom on average, and a compound carries its elements' errors in proportion.", "The states at the Fermi level are averaged over about 0.1 eV.", "A label such as Rh1 counts that element's sites, in the structure's order.", "The formation energy is relative to ω-Ti (lower in r²SCAN than its usual form), bcc Nb and fcc Rh.", "Our list of phases has no other structure of this formula, so none was compared."], "values": {"formation_energy_eV_per_atom": -0.692, "energy_above_hull_meV_per_atom": 32, "cohesive_energy_eV_per_atom": 6.05, "band_gap_eV": 0.0, "states_at_fermi_level_per_eV_per_atom": 1.03, "unenhanced_sommerfeld_coefficient_mJ_per_K2_per_mol_of_atoms": 2.43, "density_g_per_cm3": 9.16, "volume_Å3_per_atom": 15.03, "magnetic_order": "none", "dimensions_of_bonding": 3, "is_polar": false, "nearest_neighbours_Å": {"Ti–Rh": 2.6, "Nb–Rh": 2.86}, "neighbours": {"Ti": "8 Rh (4 at 2.60 and 4 at 2.67 Å) and 5 Ti (4 at 2.94 and 1 at 3.37 Å)", "Nb": "8 Rh at 2.86 Å and 4 Nb at 2.94 Å [cuboctahedron]", "Rh1": "8 Ti at 2.67 Å and 4 Rh at 2.94 Å", "Rh2": "4 Ti at 2.60 Å, 4 Nb at 2.86 Å and 4 Rh at 2.94 Å"}, "shortest_distances_of_other_pairs_Å": {"Ti–Nb": 3.54}, "lowest_mixture_of_other_formulas": [{"formula": "Ti3Rh4", "space_group": "P-1", "share_of_atoms": 0.778, "formation_energy_eV_per_atom": -0.841, "structure_is_from": "our own calculations"}, {"formula": "Nb3Rh", "space_group": "Pm-3n", "share_of_atoms": 0.222, "formation_energy_eV_per_atom": -0.315, "structure_is_from": "the Materials Project"}], "energy_above_that_mixture_meV_per_atom": 32}, "structure": {"cell": {"a": 2.939, "c": 10.438}, "sites": [["Ti", "2g", 0, 0, 0.3387], ["Nb", "1a", 0, 0, 0], ["Rh", "1d", 0.5, 0.5, 0.5], ["Rh", "2h", 0.5, 0.5, 0.1884]], "relaxed_in": "r²SCAN", "before_relaxation": {"source": "a calculated one from the Alexandria database", "space_group": "P4/mmm", "cell": {"a": 2.938, "c": 10.648}, "sites": [["Ti", "2g", 0, 0, 0.3386], ["Nb", "1a", 0, 0, 0], ["Rh", "1d", 0.5, 0.5, 0.5], ["Rh", "2h", 0.5, 0.5, 0.187]]}}, "notes_on_the_results": {"notes": ["No lower state came from starting with parallel or opposed spins."]}, "run_times": {"relaxation_and_ground_state": ["The learned potential PET-MAD, first guess at the structure, which DFT may not use (6 atoms): 13 s on 4 vCPUs (AMD EPYC).", "r²SCAN single point, 21 runs: from 6 s (6 atoms, 400 k-points, light settings) to 27 s (12 atoms, 200 k-points, spin-polarised, light settings) on 4 vCPUs, summing to 4.7 min.", "r²SCAN relaxation (6 atoms, 400 k-points, 6 steps): 12 s on 4 vCPUs (AMD EPYC).", "r²SCAN relaxation (6 atoms, 972 k-points, 4 steps): 7 s on 16 vCPUs (AMD EPYC).", "r²SCAN single point with band energies (6 atoms, 484 k-points, bands at 241 k-points): 12 s on 4 vCPUs (AMD EPYC).", "Together these used 23 vCPU-minutes."]}}